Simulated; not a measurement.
{"formula": "Ca2Rh2Si", "space_group": "C2/c", "property": "orbital make-up of the electronic states", "method": {"name": "r²SCAN, with Löwdin's projections of the states", "program": "our DFT code", "known_error": "In our tests on 61 crystals, our DFT code and VASP agreed within 0.05 eV on a centre and 1 point on a share nine times in ten, but another choice of orbitals often changes a share by 10 to 60% of itself, and typically moves a centre by 0.1 eV, or by 0.3 for an early metal's d and 0.7 for a metal's p."}, "notes": ["Our DFT code projects the states on free atoms' orbitals, made orthogonal by Löwdin's method, and our own script averages over energy, so counts and shares are approximate.", "A shell's centre is the mean energy of the middle 80% of its filled states, over all its element's atoms, and its marks are the means around their 10% and 90% points. Its count includes its share of the bonds, so a formally empty shell has one too.", "Energies are from the Fermi level, and states are counted down to −12 eV, or −17 for Si 3p. A shell may have gaps between its marks, so its centre is a mean and needn't be a level. Weight in a distant band can pull a mark far out, and the centre too.", "Densities of states are of both spins, and are converged to about 5%, except beside narrow peaks and in dips. Those at the Fermi level are averaged over about 0.1 eV, so beside a steep edge they take in its tail.", "The rest of the states lies in shells that aren't named, such as most elements' outer s, or in no orbital, as between the atoms. Most metals' empty p shells aren't projected on, so their neighbours' counts and shares take in part of that weight.", "The empty d shell of Ca is projected on for the shares, and not for the counts.", "The d shell of Ca is wide enough to take in part of the neighbours' states, so its weight at the Fermi level can be too high."], "values": {"filled_shells": {"Rh 4d": {"electrons_per_atom": 8.7, "centre_eV": -2.4, "lower_mark_eV": -4.1, "upper_mark_eV": -1.2}, "Si 3p": {"electrons_per_atom": 2.9, "centre_eV": -3.56, "lower_mark_eV": -4.8, "upper_mark_eV": -0.7}}, "states_at_the_fermi_level_per_eV_per_atom": 0.5, "mean_states_per_eV_per_atom_in_ranges_from_the_fermi_level": {"−1.5 to 0 eV": 0.57, "−0.3 to 0 eV": 0.36, "0 to 0.3 eV": 0.52, "0 to 1.5 eV": 0.45}, "shares_at_the_fermi_level_percent": {"Rh 4d": 35, "Si 3p": 25, "Ca 3d": 19, "the rest": 21}, "states_at_the_fermi_level_per_eV_per_atom_of_its_element": {"Ca 3d": 0.24, "Rh 4d": 0.44, "Si 3p": 0.64}}, "structure": {"cell": {"a": 9.974, "b": 5.708, "c": 7.2, "beta": 101.22}, "sites": [["Ca", "8f", 0.1465, 0.1283, 0.1421], ["Rh", "8f", 0.127, 0.3681, 0.5096], ["Si", "4e", 0, 0.5781, 0.25]], "relaxed_in": "r²SCAN", "starting_structure": "a calculated one from the Alexandria database"}, "ground_state": {"method": "r²SCAN", "program": "our DFT code", "energy_above_hull_meV_per_atom": 0, "magnetic_order": "none"}, "notes_on_the_results": {"notes": ["Within 1.5 eV of the Fermi level the density of states, per eV and atom and averaged over about 0.1 eV, is highest (0.98) at −0.85 eV. Within 1.5 eV of the Fermi level it is lowest (0.20) at +0.50 eV."]}, "run_times": {"this_property": ["Our DFT code, r²SCAN single point with density of states, 2 runs (10 atoms, 245 k-points, 1,960-point k-mesh for the density of states): 37 to 42 s each on 16 vCPUs (AMD EPYC).", "Of these, the runs added for the analysis of the shells (methods run: r²SCAN) used 9.9 vCPU-minutes.", "Of these, the runs added for the analysis of the Fermi level (methods run: r²SCAN) used 11 vCPU-minutes.", "A calculation may also rest on runs that weren't added for it."]}}